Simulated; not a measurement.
{"formula": "Na2LiUCl6", "space_group": "R3", "property": "refractive index and optical absorption", "method": {"name": "r²SCAN+U by independent particles, moved to HSE06's gap, without excitons, local fields, phonons or spin–orbit coupling", "program": "dft", "known_error": "We have no test on magnets, and in our tests on 54 other crystals with direct gaps over 1.2 eV, it missed the refractive index measured below the gap by 3% on average."}, "notes": ["In a magnet one shift for all transitions is crude, and those within an ion's own shell, which colour many such crystals, are missing. With uranium, spin–orbit coupling could lower the edge by anything from almost nothing to about 1.2 eV, and no value from this spectrum is corrected for that. If p, d or f levels of uranium form a band edge, spin–orbit coupling mixes them, which can brighten a weak or forbidden transition, though not one that parity forbids. r²SCAN+U misplaces the f levels of uranium, so the transitions from or to them are unreliable.", "Spin–orbit coupling, which is left out, splits a partly filled f shell, and may change the gap and this spectrum markedly.", "The onsets share the error of HSE06's gap. We have no test on such magnets, and in our tests on four magnetic dioxides of actinides HSE06 missed the measured gap by 0.3 eV on average.", "Coordinates of k are in the reciprocal axes of the conventional cell.", "The remaining notes are on the crystal's structure and ground state.", "The ground state's moments on uranium are the spins alone, without the orbital moments that spin–orbit coupling brings. The real moments on uranium, and their order, may be quite different, or they may vanish.", "In our tests on UO₂, CeO₂ and CeF₃, the gap in r²SCAN+U was about 1 to 3 eV too narrow (against the measured gaps in Chen and Kaltsoyannis, J. Phys. Chem. C 126, 11426, 2022; Lukens et al., Chemical Science, 2023; and Itoh et al., Journal of Luminescence, 2009).", "With spin–orbit coupling a gap in r²SCAN+U is usually too narrow, so it needn't be nearer the real one than the gap without.", "r²SCAN+U can choose the wrong magnetic order, or give one to a crystal that really has none."], "caution": "The crystal's structure or ground state is in some doubt; see the notes after the results.", "values": {"refractive_index_at_long_wavelengths": 1.7, "electronic_permittivity": 2.88, "refractive_index_at_589_nm": 1.73, "refractive_index_at_589_nm_by_polarisation": {"across c": 1.74, "along c": 1.73}, "birefringence_at_long_wavelengths": 0.004, "birefringence_at_589_nm": 0.004, "abbe_number": 24, "onset_of_direct_absorption_at_1_per_μm_eV": 3.41, "onset_above_band_gap_eV": 0.01, "onset_of_direct_absorption_at_10_per_μm_eV": 3.73, "direct_absorption_at_589_nm_per_μm": 0, "efficiency_of_an_ideal_solar_cell_0.5_μm_thick_by_direct_absorption_percent": 1.6}, "structure": {"cell": {"a": 6.923, "c": 18.598}, "sites": [["Na", "3a", 0, 0, 0], ["Na", "3a", 0, 0, 0.4981], ["Li", "3a", 0, 0, 0.2031], ["U", "3a", 0, 0, 0.6984], ["Cl", "9b", 0.0343, 0.691, 0.2695], ["Cl", "9b", 0.0425, 0.3625, 0.7732]], "relaxed_in": "r²SCAN+U (U = 1 eV on uranium)", "starting_structure": "a calculated one from the Alexandria database"}, "ground_state": {"method": "r²SCAN+U", "program": "dft", "energy_above_hull_meV_per_atom": 49, "magnetic_order": "ferromagnetic", "kind_of_order_is_decided_in_this_method": false}, "notes_on_the_results": {"notes": ["Every transition is moved up by 0.77 eV, which makes the least direct gap 3.41 eV, as in HSE06. That is also its band gap, to within 0.02 eV.", "The transition across r²SCAN+U's least direct gap, at the zone-boundary point k = (0.5, 0, 0.5), is weak: its Kane energy 2|p|²/m is 0.01 eV, as a mean over polarisations. That is summed over the 3 transitions within about 0.03 eV of the lowest. No transition at that point up to 3.0 eV higher has a mean Kane energy of 1 eV.", "The polarisations' onsets lie close together: their spread, from where one reaches 1 per μm to where all do, is 0.02 eV.", "Up to 10 eV, the mean ε₂, smoothed by 0.1 eV, has peaks of 1.5 at 3.8 eV, 3.4 at 7.9 eV and 2.7 at 8.6 eV.", "The remaining notes are on the crystal's structure and ground state.", "The magnetic order is undecided, since the lowest states are too close to rank with confidence."]}, "run_times": {"this_property": ["HSE06 single point with band energies, 2 runs (10 atoms, 3×3×3 k-mesh, bands at 5 k-points, spin-polarised): 2.0 to 2.5 min each on 16 vCPUs (Intel Xeon).", "PBEsol+U single point, 5 runs (10 atoms, 16 k-points, spin-polarised): 5 s to 3.0 min each on 4 vCPUs (Intel Xeon), summing to 5.8 min.", "PBEsol+U search for the lowest filling of the orbitals (10 atoms, 16 k-points, spin-polarised, light settings): 99 s on 4 vCPUs (Intel Xeon).", "r²SCAN+U single point with independent-particle optics, 2 runs (10 atoms, 200 k-points, spin-polarised): 63 s (1 k-point for the optics, 33 empty bands) and 5.3 min (59 empty bands, k·p interpolation between the k-points) on 16 vCPUs (Intel Xeon).", "Together these used 3.4 vCPU-hours."]}}